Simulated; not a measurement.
{"formula": "Sr2InSbO6", "space_group": "P2_1/c", "property": "large polarons", "method": {"name": "r²SCAN, by Fröhlich's model and Feynman's solution of it, from the band masses, the Born charges and the vibrations at Γ", "program": "dft", "known_error": "In our tests on six simple semiconductors and halides, the electrons' coupling lay within 20% of the value that follows from measurements in five (listed by Devreese, arXiv:cond-mat/0004497) and was half of it in CuCl (whose measured phonon we took from memory), and holes, edges of d or f bands and compounds of Pb, Bi or Po weren't tested."}, "notes": ["Spin–orbit coupling is left out. Where an edge is made of the levels of In or Sb, other than s levels, it can change that carrier's mass severalfold, and the other values change with the mass.", "Masses are in electron masses, at the polar phonons' energy from each band edge, and α is the Fröhlich coupling. The model leaves out short-range forces, which can trap a carrier whatever its α.", "Here k is in the reciprocal vectors of the cell that is given.", "The remaining notes are on the crystal's structure and ground state.", "The gap in r²SCAN is typically 20 to 30% too narrow, by our tests."], "caution": "The crystal's structure or ground state is in some doubt; see the notes after the results.", "values": {"electron_frohlich_coupling": 1.8, "electron_polaron_binding_meV": 108, "electron_polaron_mass_m_e": 0.53, "hole_frohlich_coupling": 4.43, "hole_polaron_binding_meV": 278, "hole_polaron_mass_m_e": 7.0, "mean_longitudinal_polar_phonon_meV": 59}, "structure": {"cell": {"a": 5.736, "b": 5.754, "c": 9.925, "beta": 125.2}, "sites": [["Sr", "4e", 0.2563, 0.0298, 0.75], ["In", "2a", 0, 0, 0], ["Sb", "2d", 0.5, 0, 0.5], ["O", "4e", 0.1901, 0.016, 0.2604], ["O", "4e", 0.2628, 0.7064, 0.0362], ["O", "4e", 0.3338, 0.2258, 0.038]], "relaxed_in": "r²SCAN", "starting_structure": "a calculated one from the Materials Project"}, "ground_state": {"method": "r²SCAN", "program": "dft", "energy_above_hull_meV_per_atom": 0, "magnetic_order": "none"}, "notes_on_the_results": {"notes": ["ε∞ is 3.94 and ε₀ is 15.3, and 1/ε∞ − 1/ε₀, as a mean over directions, is 0.188. The longitudinal polar modes that screen most lie between 31 and 90 meV.", "Electrons, at Γ: the conductivity mass is 0.37, and α uses ⟨√m⟩² = 0.38. Summed over the polar modes, α is 1.80, and with a mean phonon of 59 meV the length √(ħ/2mω) is 13.1 Å. The polaron is bound by 108 meV, and its mass is 0.53.", "Holes, at the zone-boundary point k = (0.5, 0.5, −0.5): the conductivity mass is 2.2, and α uses ⟨√m⟩² = 2.3, over 2 bands. Summed over the polar modes, α is 4.43, and with a mean phonon of 59 meV the length √(ħ/2mω) is 5.3 Å. The polaron is bound by 278 meV, and its mass is 7.0. The bands' mixing, which is left out, would make the polaron heavier. So heavy a carrier, with so short a length, may really be a small polaron, which this model doesn't describe. Another valley at Γ, 0.06 eV further from the gap, is left out.", "The remaining notes are on the crystal's structure and ground state.", "Learned potentials relaxed some other structures of this formula and put them higher, and DFT didn't calculate them, so one may still be lower."]}, "run_times": {"this_property": ["r²SCAN DFPT Γ-point phonons, permittivity and Born charges with their ground state (20 atoms, 60 k-points, further k-points of its own for the field's response): 70 s on 16 vCPUs (AMD EPYC).", "r²SCAN single point with band energies, 2 runs (20 atoms, 36 k-points, bands at 105 k-points): 20 to 22 s each on 16 vCPUs (AMD EPYC).", "r²SCAN single point with band energies, 2 runs (20 atoms, 36 k-points, bands at 5 k-points): 13 s each on 4 vCPUs (AMD EPYC).", "Together these used 32 vCPU-minutes."]}}